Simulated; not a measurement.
{"subject": "a clean grain boundary", "material": "Cu (fcc)", "boundary": "Σ3 (55-4)/(-1-18)[1-10] asymmetric tilt boundary", "method": "Plane-wave PAW DFT in our DFT code, at 0 K, without vibrations or spin–orbit coupling. The cell is a periodic bicrystal of 151 atoms, with two equivalent boundaries about 17 Å apart. r²SCAN relaxed its atoms (to 0.01 eV/Å, from a shaken start in place of the program's test for saddles) and its third vector, with the other two held at r²SCAN's bulk lattice. The boundary's energy is the bicrystal's excess over the perfect crystal, on the same k-points in the plane. The work of separation is the energy to part one boundary into two faces in the same repeat, so it has no plastic work and no larger reconstruction. The faces are as the cut leaves them, and may keep part of the boundary. r²SCAN relaxed the faces on a coarser mesh, and their energy is on the bicrystal's. The values in PBEsol and RPBE are single points on r²SCAN's structures, scaled evenly to each method's own bulk volume. The bicrystal's mesh has 72 k-points, a Gaussian smearing of 0.15 eV is extrapolated to none, and the smooth cutoff's middle is 450 eV in r²SCAN, 450 eV in PBEsol and 450 eV in RPBE. The search for lower electronic states was on for these energies.", "search": "Potentials only proposed the structures. 3,863 trials, many with annealing, varied the grains' slide and the boundary's number of atoms, in one coincidence cell alone. Most ran on the learned potential NEP89, and the learned potential PET-MAD ranked the best. The first two searches, which were independent, ended on the same energy. r²SCAN relaxed 3 candidates, and this is the lowest that ended soundly, or the simplest within 0.003 J/m² plus 0.7% of it. The cut is the weakest that the potential found among 82 flat and wavy ones, with the two weakest compared in r²SCAN.", "lab_check": "This sort missed its lab check, of clean boundaries in metals. The median of three of our higher-energy boundaries stood for a polycrystal. The energies were measured hot, and ours are at 0 K. Works of separation are unchecked.", "our_tests": "These are of samples from all our crystals. Of 62 boundaries searched again, about three times as long and from other seeds, 4 fell by 3 to 5% in energy and no other by over 1%. In 30, grains 1.7 times as thick changed the energy by 1.3% on average (at most 6.5%), and the excess volume by 0.03 Å (10% of its mean). Relaxing 13 again, with no symmetry and the program's own tolerances and test for saddles, left 12 within 0.5%, while one grain of the other transformed. On six, VASP's r²SCAN was within 3% of our DFT code's in the work of separation, and in the energy within 4%, or 0.003 J/m² for a twin of 0.02.", "geometry": {"disorientation_deg": 60, "lower_grain's_directions": {"x": "[1-10]", "y": "[-2-2-5]"}, "r²SCAN_lattice_constants_A": [3.576, 3.576, 3.576], "in_series": ["the misorientation of the (111) twin, on other planes through [1-10], at 64.8° (the plane's inclination to (111))"]}, "boundary_energy_J_m2": {"r²SCAN": 0.68, "PBEsol": 0.702, "RPBE": 0.552}, "work_of_separation_J_m2": {"r²SCAN": 2.85, "PBEsol": 3.0, "RPBE": 2.0}, "agreement": "The methods agree on the sign of the boundary's energy, and span 22% of r²SCAN's value. The methods agree on the sign of the work of separation, and span 35% of r²SCAN's value.", "r²SCAN_plain_faces": {"about": "r²SCAN relaxed the perfect crystal's slab, 14 Å thick or more and in its smallest repeat, at the flat cut on this plane that the potential found weakest. Where the grains' planes differ, it's the mean of their two slabs. The work to those faces is the work of that cleaving less the boundary's energy.", "work_of_cleaving_the_perfect_crystal_J_m2": 3.5, "work_of_separation_to_those_faces_J_m2": 2.82}, "r²SCAN_form": {"about": "A bond joins atoms within 3.05 Å. An atom is disturbed if its nearest shells, of twelve or more atoms, lie, as a root mean square, over a tenth of the shortest bond from their places in either grain. A hole's radius is the distance from its middle to the nearest nucleus. Counts are for one boundary.", "excess_volume_A3_per_A2": 0.17, "repeat_in_coincidence_cells": 1, "repeat's_area_A2": 51.9, "the_boundary's_plane_is": "no mirror or glide plane", "disturbed_atoms_per_nm2": 40.4, "net_bonds_missing_per_nm2": 5.8, "bonds_cut_in_separation_per_nm2": 59.7, "shortest_distances_A": {"bicrystal": {"Cu–Cu": 2.39}, "bulk": {"Cu–Cu": 2.53}}, "roomiest_hole's_radius_A": {"bicrystal": 1.92, "bulk": 1.79}}, "r²SCAN_sites": {"about": "The 12 most disturbed of the boundary's unlike sites, and then the bulk's.", "columns": ["element", "height_over_the_boundary_A", "in_each_repeat", "bonds", "shortest_bond_A", "mean_bond_A", "voronoi_volume_A3", "bader_charge_e"], "rows": [["Cu", 1.1, 1, 11, 2.41, 2.51, 11.6, -0.02], ["Cu", -1.63, 1, 11, 2.41, 2.52, 11.7, -0.02], ["Cu", 1.77, 1, 11, 2.43, 2.51, 11.7, 0.0], ["Cu", -0.9, 1, 11, 2.4, 2.51, 11.7, 0.0], ["Cu", -1.46, 1, 11, 2.39, 2.53, 11.9, 0.0], ["Cu", -3.64, 1, 11, 2.39, 2.51, 11.7, 0.0], ["Cu", 3.72, 1, 11, 2.43, 2.48, 11.3, -0.01], ["Cu", 4.0, 1, 11, 2.43, 2.51, 11.6, 0.0], ["Cu", 1.32, 1, 11, 2.4, 2.51, 11.7, 0.0], ["Cu", 1.78, 1, 12, 2.42, 2.52, 11.1, -0.02], ["Cu", 2.18, 1, 13, 2.48, 2.63, 12.3, 0.02], ["Cu", -0.51, 1, 13, 2.49, 2.63, 12.2, 0.02], ["Cu", "bulk", null, 12, 2.53, 2.53, 11.4, 0.0]]}, "r²SCAN_other_forms": [{"repeat_in_coincidence_cells": 1, "boundary_energy_J_m2": 0.684, "excess_volume_A3_per_A2": 0.15}, {"repeat_in_coincidence_cells": 1, "boundary_energy_J_m2": 0.704, "excess_volume_A3_per_A2": 0.19}], "r²SCAN_structure": {"about": "The relaxed bicrystal, in Cartesian Å. One boundary lies at z = 16.78, and the other at about 1.", "cell": [[2.528, 0.0, 0.0], [0.0, 20.541, 0.0], [-1.264, -7.288, 33.562]], "atoms": ["Cu 1.90 8.69 0.03", "Cu 0.63 17.63 0.30", "Cu 0.63 20.08 0.66", "Cu 0.63 2.04 0.97", "Cu 1.90 15.72 1.26", "Cu 1.90 11.25 1.33", "Cu 0.63 13.49 1.38", "Cu 0.63 4.91 1.64", "Cu 0.63 9.25 2.01", "Cu 1.90 7.09 2.03", "Cu 1.90 18.65 2.43", "Cu 1.90 0.55 2.59", "Cu 1.90 3.08 2.76", "Cu 0.63 16.63 3.12", "Cu 1.90 14.41 3.35", "Cu 0.63 12.19 3.47", "Cu 1.90 10.10 3.90", "Cu 1.90 5.66 4.02", "Cu 0.63 7.88 4.07", "Cu 0.63 -0.70 4.54", "Cu 0.63 3.67 4.73", "Cu 1.90 1.52 4.77", "Cu 1.90 17.68 4.98", "Cu 0.63 15.42 5.27", "Cu 1.90 13.19 5.48", "Cu 0.63 11.04 5.81", "Cu 1.90 8.83 6.03", "Cu 0.63 6.61 6.16", "Cu 1.90 4.53 6.62", "Cu 1.90 0.14 6.79", "Cu 0.63 2.34 6.80", "Cu 0.63 18.55 6.95", "Cu 1.90 16.37 7.18", "Cu 0.63 14.16 7.44", "Cu 1.90 12.00 7.76", "Cu 0.63 9.79 7.98", "Cu 1.90 7.58 8.18", "Cu 0.63 5.45 8.54", "Cu 1.90 3.26 8.78", "Cu 0.63 1.07 8.91", "Cu 1.90 -1.07 9.00", "Cu 0.63 17.28 9.13", "Cu 1.90 15.09 9.38", "Cu 0.63 12.96 9.73", "Cu 1.90 10.75 9.93", "Cu 0.63 8.54 10.16", "Cu 1.90 6.38 10.47", "Cu 0.63 4.17 10.73", "Cu 1.90 1.99 10.96", "Cu 1.90 -2.34 11.11", "Cu 0.63 -0.14 11.12", "Cu 0.63 16.01 11.29", "Cu 1.90 13.93 11.75", "Cu 0.63 11.71 11.88", "Cu 1.90 9.50 12.10", "Cu 0.63 7.36 12.43", "Cu 1.90 5.12 12.64", "Cu 0.63 2.86 12.93", "Cu 0.63 -1.52 13.14", "Cu 1.90 16.87 13.18", "Cu 1.90 0.70 13.37", "Cu 1.90 12.66 13.84", "Cu 0.63 14.88 13.89", "Cu 0.63 10.44 14.01", "Cu 1.90 8.35 14.45", "Cu 0.63 6.13 14.56", "Cu 1.90 3.91 14.79", "Cu 0.63 -3.08 15.15", "Cu 0.63 -0.55 15.32", "Cu 0.63 1.89 15.48", "Cu 0.63 13.45 15.88", "Cu 1.90 11.29 15.90", "Cu 1.90 15.63 16.27", "Cu 1.90 7.05 16.53", "Cu 0.63 9.29 16.58", "Cu 0.63 4.82 16.65", "Cu -0.63 -2.04 16.95", "Cu -0.63 0.46 17.25", "Cu -0.63 2.91 17.61", "Cu 0.63 11.85 17.88", "Cu 0.63 14.37 18.10", "Cu 0.63 -3.71 18.30", "Cu 0.63 7.83 18.55", "Cu -0.63 5.60 18.56", "Cu 0.63 -1.11 18.85", "Cu -0.63 10.01 18.96", "Cu 0.63 1.37 19.24", "Cu -0.63 12.87 19.69", "Cu 0.63 3.80 19.72", "Cu -0.63 15.38 20.00", "Cu -0.63 -2.71 20.33", "Cu 0.63 6.32 20.50", "Cu 0.63 8.78 20.79", "Cu -0.63 -0.21 20.82", "Cu 0.63 11.22 21.02", "Cu -0.63 2.24 21.27", "Cu 0.63 13.82 21.58", "Cu -0.63 4.67 21.81", "Cu 0.63 -4.23 21.97", "Cu 0.63 -1.78 22.36", "Cu -0.63 7.27 22.38", "Cu -0.63 9.77 22.71", "Cu 0.63 0.68 22.83", "Cu -0.63 12.23 23.05", "Cu 0.63 3.13 23.30", "Cu -0.63 14.75 23.53", "Cu 0.63 5.65 23.78", "Cu -0.63 -3.32 23.96", "Cu 0.63 8.23 24.28", "Cu -0.63 -0.87 24.39", "Cu 0.63 10.73 24.66", "Cu -0.63 1.59 24.84", "Cu 0.63 13.19 25.06", "Cu -0.63 4.08 25.26", "Cu 0.63 -4.88 25.52", "Cu -0.63 6.63 25.74", "Cu 0.63 -2.41 25.96", "Cu -0.63 9.18 26.21", "Cu 0.63 0.06 26.41", "Cu -0.63 11.67 26.64", "Cu 0.63 2.53 26.81", "Cu -0.63 14.12 27.08", "Cu 0.63 5.03 27.19", "Cu -0.63 -3.97 27.52", "Cu 0.63 7.60 27.69", "Cu -0.63 -1.50 27.94", "Cu 0.63 10.12 28.17", "Cu -0.63 1.02 28.43", "Cu 0.63 12.57 28.64", "Cu -0.63 3.48 28.77", "Cu -0.63 5.98 29.10", "Cu 0.63 -5.51 29.11", "Cu 0.63 -3.05 29.51", "Cu -0.63 8.58 29.67", "Cu 0.63 -0.57 29.89", "Cu -0.63 11.01 30.20", "Cu 0.63 2.03 30.46", "Cu -0.63 13.46 30.65", "Cu 0.63 4.48 30.69", "Cu 0.63 6.93 30.98", "Cu -0.63 -4.58 31.14", "Cu -0.63 -2.13 31.47", "Cu 0.63 9.45 31.75", "Cu -0.63 0.38 31.79", "Cu 0.63 11.88 32.23", "Cu -0.63 3.24 32.51", "Cu 0.63 -6.18 32.62", "Cu -0.63 7.65 32.92", "Cu 0.63 5.43 32.93", "Cu 0.63 -3.58 33.18", "Cu 0.63 -1.11 33.38"]}, "run_times": ["search for the boundary's low forms, on the learned potential NEP89 (in LAMMPS) and the learned potential PET-MAD, 2 runs: 1,470 to 1,727 s each on 16 vCPUs (AMD EPYC, Intel Xeon).", "r²SCAN relaxation of the bulk, in our DFT code (1 atoms): 13 s on 16 vCPUs (AMD EPYC).", "r²SCAN relaxation of one form of the boundary, with single points of it and of the perfect crystal, in our DFT code, 3 runs (149 to 152 atoms): 427 to 681 s each on 32 vCPUs (AMD EPYC).", "r²SCAN single points of the bicrystal and the perfect crystal, in our DFT code, 4 runs (77 to 151 atoms): 208 to 315 s each on one H100.", "search for the weakest cut, on the learned potential PET-MAD (151 atoms): 167 s on 16 vCPUs (AMD EPYC).", "r²SCAN relaxation and single point of the cleaved cell, in our DFT code, 2 runs (151 atoms): 1,727 to 2,321 s each on 32 vCPUs (AMD EPYC, Intel Xeon).", "PBEsol relaxation of the bulk, in our DFT code (1 atoms): 12 s on 16 vCPUs (AMD EPYC).", "PBEsol single points of the bicrystal and the perfect crystal, in our DFT code (151 atoms): 117 s on one H100.", "PBEsol single point of the cleaved cell, in our DFT code (151 atoms): 1,758 s on 32 vCPUs (AMD EPYC).", "RPBE relaxation of the bulk, in our DFT code (1 atoms): 13 s on 16 vCPUs (AMD EPYC).", "RPBE single points of the bicrystal and the perfect crystal, in our DFT code (151 atoms): 144 s on one H100.", "RPBE single point of the cleaved cell, in our DFT code (151 atoms): 782 s on 32 vCPUs (Intel Xeon).", "search for the perfect crystal's weakest flat cut, on the learned potential PET-MAD (64 atoms): 48 s on 8 vCPUs (Intel Xeon).", "r²SCAN relaxation and single point of the cleaved cell, in our DFT code, 2 runs (64 atoms): 1,607 to 1,695 s each on 16 vCPUs (Intel Xeon)."]}